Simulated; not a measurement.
{"formula": "YCu3Fe4O12", "space_group": "Im-3", "property": "infrared spectrum", "method": {"name": "r²SCAN+U (U = 2.5 eV on Fe), from the harmonic vibrations at Γ and the Born charges, with those charges from Berry phases, and with the electronic permittivity in PBEsol+U (U = 3.5 eV on Fe)", "program": "dft", "known_error": "In our tests of r²SCAN on 200 measured infrared and Raman lines of 41 crystals, half of the frequencies were within 1.6% and nine in ten within 7%, soft ones worst, but no intensity was compared with a measurement; none of those tests was on a magnet."}, "notes": ["By symmetry, the optical modes are 2Ag + 2Eg + 4Tg, seen in Raman spectra alone; 11Tu, seen in infrared spectra alone; and 2Au + 2Eu, seen in neither.", "Only a few kinds of bond are examined in naming a mode's motion, so it may also stretch others.", "The lines are at their harmonic, transverse frequencies. Stability away from Γ wasn't calculated. Intensities are areas, averaged over directions and for a mole of the formula as it's written. A relative one has the largest as 100, and is null where symmetry forbids the line. Only the main shares of the kinetic energy are given.", "The remaining notes are on the crystal's structure and ground state.", "The measured crystal that matches it was made under high pressure, and may be only metastable at normal pressure.", "r²SCAN binds monovalent Cu in oxides too weakly against divalent Cu and the metal, by about 0.1 eV for each Cu atom in our test against measurement. So it makes Cu₂O unstable against CuO and Cu, though the real one is stable.", "In our tests on oxides, the gap in r²SCAN with a U missed measured ones by 0.5 eV on average, and was about as often too wide as too narrow.", "r²SCAN+U can choose the wrong magnetic order, or give one to a crystal that really has none."], "caution": "Some of these results are doubtful; see the notes after them.", "values": {"infrared_active_lines": 11, "strongest_line_cm-1": 498, "its_intensity_km_per_mol": 11643, "total_intensity_km_per_mol": 19569, "highest_polar_longitudinal_frequency_cm-1": 611, "lines": [{"frequency_cm-1": 76, "symmetry": "Tu", "relative_intensity": 6, "raman_active": false, "kinetic_energy": "Y 65%, Fe 15%"}, {"frequency_cm-1": 152, "symmetry": "Tu", "relative_intensity": 1, "raman_active": false, "kinetic_energy": "Cu 60%, Fe 24%, O 16%"}, {"frequency_cm-1": 164, "symmetry": "Eu", "relative_intensity": null, "raman_active": false, "kinetic_energy": "Fe 92%"}, {"frequency_cm-1": 178, "symmetry": "Tu", "relative_intensity": 0, "raman_active": false, "kinetic_energy": "Cu 56%, O 28%"}, {"frequency_cm-1": 208, "symmetry": "Au", "relative_intensity": null, "raman_active": false, "kinetic_energy": "Fe 89%"}, {"frequency_cm-1": 224, "symmetry": "Tg", "relative_intensity": null, "raman_active": true, "kinetic_energy": "O 100%"}, {"frequency_cm-1": 234, "symmetry": "Tu", "relative_intensity": 6, "raman_active": false, "kinetic_energy": "Fe 54%, Cu 38%"}, {"frequency_cm-1": 277, "symmetry": "Tu", "relative_intensity": 30, "raman_active": false, "kinetic_energy": "O 53%, Fe 40%"}, {"frequency_cm-1": 313, "symmetry": "Tu", "relative_intensity": 1, "raman_active": false, "kinetic_energy": "Fe 70%, O 22%"}, {"frequency_cm-1": 334, "symmetry": "Tu", "relative_intensity": 5, "raman_active": false, "kinetic_energy": "Fe 42%, O 32%, Cu 26%"}, {"frequency_cm-1": 337, "symmetry": "Eg", "relative_intensity": null, "raman_active": true, "kinetic_energy": "O 100%"}, {"frequency_cm-1": 420, "symmetry": "Tu", "relative_intensity": 13, "raman_active": false, "kinetic_energy": "O 53%, Cu 32%"}, {"frequency_cm-1": 441, "symmetry": "Tg", "relative_intensity": null, "raman_active": true, "kinetic_energy": "O 100%"}, {"frequency_cm-1": 457, "symmetry": "Ag", "relative_intensity": null, "raman_active": true, "kinetic_energy": "O 100%"}, {"frequency_cm-1": 483, "symmetry": "Tg", "relative_intensity": null, "raman_active": true, "kinetic_energy": "O 100%", "motion": "stretches Cu–O"}, {"frequency_cm-1": 495, "symmetry": "Au", "relative_intensity": null, "raman_active": false, "kinetic_energy": "O 89%"}, {"frequency_cm-1": 498, "symmetry": "Tu", "relative_intensity": 100, "raman_active": false, "kinetic_energy": "O 86%"}, {"frequency_cm-1": 518, "symmetry": "Eu", "relative_intensity": null, "raman_active": false, "kinetic_energy": "O 92%"}, {"frequency_cm-1": 568, "symmetry": "Ag", "relative_intensity": null, "raman_active": true, "kinetic_energy": "O 100%", "motion": "stretches Cu–O"}, {"frequency_cm-1": 590, "symmetry": "Tu", "relative_intensity": 4, "raman_active": false, "kinetic_energy": "O 76%, Cu 23%", "motion": "stretches Cu–O"}, {"frequency_cm-1": 594, "symmetry": "Tg", "relative_intensity": null, "raman_active": true, "kinetic_energy": "O 100%"}, {"frequency_cm-1": 603, "symmetry": "Eg", "relative_intensity": null, "raman_active": true, "kinetic_energy": "O 100%", "motion": "stretches Cu–O"}, {"frequency_cm-1": 609, "symmetry": "Tu", "relative_intensity": 0, "raman_active": false, "kinetic_energy": "O 88%", "motion": "stretches Cu–O"}]}, "structure": {"cell": {"a": 7.366}, "sites": [["Y", "2a", 0, 0, 0], ["Cu", "6b", 0, 0.5, 0.5], ["Fe", "8c", 0.25, 0.25, 0.25], ["O", "24g", 0, 0.1648, 0.3085]], "relaxed_in": "r²SCAN+U (U = 2.5 eV on Fe)", "starting_structure": "a measured one from the Crystallography Open Database"}, "ground_state": {"method": "r²SCAN+U", "program": "dft", "energy_above_hull_meV_per_atom": 24, "magnetic_order": "antiferromagnetic"}, "notes_on_the_results": {"notes": ["HSE06 gave no electronic permittivity. The response to a field didn't converge with the k-points of our usual mesh, and no finer one was run. So PBEsol stood in for HSE06, with a U of 3.5 eV on Fe. In our tests PBEsol+U's value was 8 to 34% above HSE06's in seven magnets, and 81% in one with a narrow gap, so it doesn't compare well with another crystal's in HSE06.", "The Born charges, as means over directions and each element's atoms, are 4.22 for Y, 2.01 for Cu, 4.54 for Fe and −2.37 for O. A line's dipole needn't follow from the mean Born charges, since their principal values run from 1.22 to 3.33 for Cu and from −3.07 to −1.20 for O. A flat surface's strongest phonon polariton, at which the permittivity is −1, lies at 562 cm⁻¹."]}, "run_times": {"this_property": ["r²SCAN+U finite-difference Γ-point phonons with their ground state (40 atoms, 54 k-points, spin-polarised): 19 min on 16 vCPUs (AMD EPYC).", "r²SCAN+U single point with Berry-phase polarisation, 9 runs (40 atoms, 5×5×5 k-mesh, spin-polarised): 2.8 to 10 min each on 16 vCPUs (AMD EPYC), summing to 69 min.", "HSE06 single point (40 atoms, 3×3×3 k-mesh, spin-polarised): 80 s on 16 vCPUs (AMD EPYC).", "HSE06 DFPT permittivity and Born charges with their ground state (40 atoms, 3×3×3 k-mesh, spin-polarised): 28 min on 32 vCPUs (AMD EPYC).", "PBEsol+U single point (40 atoms, 3×3×3 k-mesh, spin-polarised): 16 s on 4 vCPUs (AMD EPYC).", "PBEsol+U single point (40 atoms, 5×5×5 k-mesh, spin-polarised): 12 s on 16 vCPUs (AMD EPYC).", "PBEsol+U single point with band energies, 2 runs (40 atoms, 5×5×5 k-mesh, spin-polarised): 18 s (bands at 12 k-points) and 27 s (bands at 32 k-points) on 16 vCPUs (AMD EPYC).", "PBEsol+U DFPT permittivity and Born charges with their ground state (40 atoms, 5×5×5 k-mesh, 8×8×8 k-mesh for the field's response in a reduced basis, spin-polarised): 6.2 min on 32 vCPUs (AMD EPYC).", "Together these used 43 vCPU-hours."]}}